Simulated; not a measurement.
{"material": "amorphous Si₇₀Al₂₄B₆ oxynitride with 68% N", "nominal_atomic_percent": {"Al": 10.08, "B": 2.52, "N": 39.44, "O": 18.56, "Si": 29.4}, "how_its_cells_were_made": "The learned potential PET-MAD-S 1.6 cooled 6 melts of about 100 atoms (starting temperature 3900 to 4200 K) at 110 to 120 K/ps, with its pressure corrected to DFT's, to 45% of their starting temperature, and then to 300 K in a few ps. VASP, in r²SCAN+rVV10 without spin, then relaxed each glass's atoms and volume at 0 K. Springs kept the hot anions from pairing. So fast a quench leaves more disorder than a real glass has, and the composition may really crystallise or unmix.", "cell": "Number 3 of 6. One cell's values scatter about the glass's.", "atoms_in_the_cell": {"Al": 10, "B": 3, "N": 39, "O": 19, "Si": 29}, "structure": {"method": "A learned potential's quench, last relaxed in r²SCAN+rVV10 by our DFT code.", "cubic_cell_side_angstrom": 10.448, "positions_angstrom": {"Al": [[9.15, 0.15, 0.32], [9.03, 6.35, 6.92], [3.12, 6.56, 6.97], [0.39, 9.66, 8.43], [8.18, 6.56, 4.06], [2.89, 7.41, 2.44], [5.7, 10.07, 8.58], [2.44, 1.73, 2.2], [6.37, 6.97, 8.66], [6.69, 4.7, 0.34]], "B": [[9.51, 3.84, 3.94], [2.97, 6.01, 4.68], [9.82, 8.51, 5.49]], "N": [[7.69, 7.93, 2.71], [7.01, 3.85, 1.97], [9.12, 7.28, 5.35], [3.5, 10.09, 5.85], [1.63, 9.32, 9.83], [2.51, 5.29, 5.77], [6.49, 2.71, 7.43], [5.53, 0.75, 10.05], [6.39, 6.07, 3.9], [0.48, 4.01, 9.56], [4.75, 4.92, 0.32], [2.63, 5.82, 3.34], [1.23, 7.91, 1.79], [2.62, 8.19, 7.73], [0.36, 4.32, 4.39], [7.94, 0.01, 3.98], [9.84, 9.08, 6.86], [2.85, 5.11, 8.26], [9.36, 2.13, 8.03], [4.73, 7.39, 2.07], [9.08, 2.55, 3.4], [0.23, 5.55, 7.23], [5.51, 8.86, 4.3], [2.69, 8.82, 3.61], [1.4, 0.47, 7.57], [9.43, 3.1, 0.71], [0.31, 5.38, 1.7], [7.83, 1.2, 1.06], [10.26, 9.1, 4.12], [7.79, 4.12, 9.37], [3.84, 2.92, 8.87], [7.29, 10.42, 7.64], [1.13, 6.68, 9.74], [1.63, 3.32, 2.01], [1.42, 3.08, 6.8], [5.56, 5.32, 8.18], [2.93, 1.18, 0.48], [4.06, 2.55, 6.15], [6.61, 6.69, 0.16]], "O": [[9.21, 9.57, 9.24], [3.71, 7.37, 10.19], [9.47, 9.59, 1.71], [7.86, 5.06, 6.79], [6.11, 3.53, 4.62], [5.69, 0.24, 2.38], [3.93, 0.24, 8.35], [5.51, 1.05, 4.92], [5.5, 8.39, 8.38], [10.22, 1.32, 5.52], [3.78, 7.16, 5.31], [7.98, 7.51, 8.0], [7.12, 9.26, 0.46], [1.37, 0.16, 2.12], [3.17, 1.49, 3.74], [0.21, 0.9, 10.34], [7.81, 1.85, 5.71], [8.47, 4.77, 3.96], [9.19, 7.25, 0.5]], "Si": [[0.4, 1.71, 7.01], [5.81, 2.55, 5.85], [0.47, 3.87, 0.85], [8.26, 2.64, 1.81], [2.34, 7.88, 9.43], [2.78, 9.92, 7.4], [4.88, 6.61, 0.6], [0.99, 4.58, 5.98], [4.02, 1.39, 9.67], [7.73, 7.8, 0.92], [8.89, 1.35, 4.59], [4.27, 4.58, 9.18], [1.56, 0.19, 0.38], [3.03, 3.3, 7.36], [3.76, 1.2, 5.16], [1.35, 4.75, 2.96], [8.85, 9.27, 3.14], [5.92, 7.53, 3.25], [1.16, 9.14, 2.98], [6.78, 4.48, 3.52], [6.22, 10.36, 3.88], [9.32, 3.29, 9.44], [7.82, 1.59, 7.37], [3.83, 8.79, 4.78], [6.44, 0.31, 0.91], [1.1, 5.32, 8.7], [8.43, 9.14, 7.82], [6.94, 4.31, 7.89], [0.32, 6.87, 0.84]]}}, "density": {"method": "The volume that VASP's r²SCAN+rVV10 gave after the learned potential's quench.", "known_error": "It was 4% from the measured density (root mean square) in 45 oxide glasses and dense films.", "g_per_cm3": 2.86}, "thermal_conductivity": {"method": "Calculated by the harmonic theory of Allen and Feldman, in r²SCAN+rVV10 without spin, by our plane-wave PAW DFT code. That relaxed the cell's atoms again at its volume, to 0.003 eV/Å, and found its force constants by perturbation theory, at 500 eV and Γ. They were interpolated to 4×4×4 wavevectors, with the long-ranged forces of the Born charges. A mode's diffusivity sums its couplings to the others by the heat flux, and we gave that sum's delta function a Gaussian's standard deviation of 1.8 meV, which is four spacings of the lower half of the modes. The modes have Bose–Einstein statistics, and the structure is frozen at every temperature. Anharmonicity, the long free paths of sound waves, any electrons' heat and a film's interfaces are left out.", "known_error": "It usually reads low, and it failed its check on films. For about 55 bulk oxide glasses at room temperature, it gave a median 0.8 of the measured value, and 0.65 to 1.1 for eight in ten. About a quarter of those were measured as diffusivities, which we multiplied by our own heat capacities. For 19 oxide and nitride films the median was 0.8 too, but that range was 0.5 to 1.6, and it predicted the changes between one laboratory's films no better than assuming none. In–Zn and In–Ga–Zn oxides read 0.45 to 0.75, and no oxide of Hf or Zr could be checked. Other temperatures are nearly unchecked, and the cold values can be much lower still, as Si₃N₄'s was at 100 K.", "cautions": ["Some of these results are doubtful; see the notes after them."], "at_300_k_w_per_m_k": 1.34, "along_x_y_and_z_at_300_k_w_per_m_k": [1.33, 1.31, 1.37], "by_temperature_w_per_m_k": {"100 K": 0.489, "150 K": 0.79, "200 K": 1.03, "250 K": 1.2, "300 K": 1.34, "400 K": 1.52, "500 K": 1.63, "600 K": 1.7}, "notes_on_the_results": {"cautions": ["In this cell, halving or doubling the Gaussian changes the value at 100 K by 11%."]}}, "dielectric_response": {"method": "Perturbation theory in r²SCAN+rVV10 by our DFT code, on a shifted 2×2×2 mesh, with the ions' part from the harmonic modes at Γ. One soft mode can dominate that part in a cell.", "known_error": "These weren't themselves checked against measurements. In 356 oxide cells both constants were a median 2% above those of a method in VASP, whose static constant erred by about 25% against measured oxides. That one was 1.6 to 1.8 times too high for five of nine films with much La or Zr, and only 0.4 to 0.6 of the four highest measured constants, those of Nb₂O₅, SrTa₂O₆, LaLuO₃ and a bismuth borate.", "electronic_dielectric_constant": 3.5, "static_dielectric_constant": 8.72, "mean_born_charges_e": {"Al": 2.75, "B": 2.14, "N": -2.32, "O": -2.02, "Si": 3.27}}, "run_times": ["r²SCAN+rVV10 relaxation, perturbation theory with a field and Allen–Feldman sums in our DFT code (100 atoms): 324 s on 16 vCPUs (AMD EPYC)."]}